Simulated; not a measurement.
{"formula": "AlP3O9", "space_group": "Cc", "property": "band gap under pressure", "method": {"name": "r²SCAN, from cells of slightly less and more volume with the shape and atoms relaxed, at 0 K", "program": "dft", "known_error": "In our tests of r²SCAN on nine mostly stiff crystals without moments, the gap's dE/d ln V was on average 1.0 eV from the measured one and its dE/dP 7 meV per GPa, though a soft crystal's error per GPa can be many times that."}, "notes": ["The remaining notes are on the crystal's structure and ground state.", "A crystal with this formula and space group has been made, but this one began from another, predicted structure, and needn't have the same arrangement of atoms.", "The gap in r²SCAN is typically 20 to 30% too narrow, by our tests."], "caution": "Some of these results are doubtful; see the notes after them.", "structure": {"cell": {"a": 12.877, "b": 6.328, "c": 9.251, "beta": 126.28}, "sites": [["Al", "4a", 0, 0.2403, 0], ["P", "4a", 0.133, 0.1017, 0.8203], ["P", "4a", 0.2439, 0.4596, 0.7402], ["P", "4a", 0.3652, 0.0895, 0.6772], ["O", "4a", 0.0253, 0.1203, 0.837], ["O", "4a", 0.1094, 0.0323, 0.1719], ["O", "4a", 0.1476, 0.4017, 0.0905], ["O", "4a", 0.171, 0.3312, 0.8008], ["O", "4a", 0.2623, 0.0386, 0.0041], ["O", "4a", 0.2851, 0.2933, 0.6552], ["O", "4a", 0.3576, 0.4392, 0.4027], ["O", "4a", 0.4011, 0.0322, 0.3383], ["O", "4a", 0.4703, 0.1514, 0.6628]], "relaxed_in": "r²SCAN", "starting_structure": "a calculated one from the Alexandria database"}, "values": {"gap_slope_with_pressure_meV_per_GPa": 49.9, "gap_slope_with_log_volume_eV": -3.7, "least_direct_gap_slope_with_log_volume_eV": null, "hydrostatic_bulk_modulus_GPa": 74.2}, "ground_state": {"method": "r²SCAN", "program": "dft", "energy_above_hull_meV_per_atom": 12, "band_gap_eV": 6.62, "magnetic_order": "none"}, "notes_on_the_results": {"notes": ["With 2% less and more volume (steps of 0.02 in ln V), and the shape and atoms relaxed, the pressure changes by +1.53 and −1.44 GPa, which is a bulk modulus of 74.2 GPa. Each 1% of volume changes a by 0.36%, b by 0.23% and c by 0.34%, and the angles too.", "The r²SCAN gap changes by +73 meV when squeezed and by −75 meV when stretched, so dE/d ln V is −3.70 eV and dE/dP is 49.9 meV per GPa.", "The least direct gap changes by +52 meV when squeezed and by −81 meV when stretched. Those make no single slope. The squeezed side alone gives a dE/d ln V of −2.62 eV and the stretched side −4.07, and neither counts as a result.", "The remaining notes are on the crystal's structure and ground state.", "The crystal lies 12 meV per atom above another structure of this formula, a measured one (COD 2225399) in space group P2_1/c."]}, "run_times": {"this_property": ["r²SCAN relaxation in a fixed cell, 7 runs (26 atoms, 144 k-points): from 29 s (5 steps) to 82 s (6 steps) on 16 vCPUs, summing to 6.1 min.", "r²SCAN single point with band energies, 3 runs (26 atoms, 36 k-points): from 15 s (bands at 52 k-points) to 19 s (bands at 43 k-points) on 16 vCPUs (Intel Xeon), summing to 51 s.", "Together these used 1.8 vCPU-hours."]}}